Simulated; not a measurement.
{"material": "amorphous Ge₁₃Sb₇Se₈₀", "nominal_atomic_percent": {"Ge": 13.0, "Sb": 7.0, "Se": 80.0}, "how_its_cells_were_made": "A learned potential (a NEP) cooled 6 melts of about 100 atoms (starting temperature 1200 K) at 0.7 K/ps, under 0.3 GPa, and another, PET-MAD, annealed them. VASP, in r²SCAN+rVV10 without spin, then relaxed each glass's atoms and volume at 0 K. The melts were cooled under a load, which was chosen to bring six trial glasses near their measured densities. So fast a quench leaves more disorder than a real glass has, and the composition may really crystallise or unmix.", "cell": "Number 3 of 6. One cell's values scatter about the glass's.", "atoms_in_the_cell": {"Ge": 13, "Sb": 6, "Se": 79}, "structure": {"method": "A learned potential's quench, last relaxed in r²SCAN+rVV10 by our DFT code.", "cubic_cell_side_angstrom": 14.42, "positions_angstrom": {"Ge": [[12.76, 3.39, 7.69], [9.97, 7.79, 4.37], [7.2, 8.96, 2.4], [2.91, 1.85, 4.27], [4.61, 5.86, 6.22], [11.85, 2.69, 0.79], [11.47, 11.32, 14.14], [12.6, 9.72, 5.67], [8.82, 2.42, 1.55], [13.5, 11.92, 2.96], [3.24, 8.58, 0.33], [10.15, 2.0, 8.38], [7.55, 14.04, 8.55]], "Sb": [[11.72, 4.16, 4.32], [11.89, 3.62, 11.24], [13.15, 9.28, 12.05], [3.14, 13.16, 5.49], [1.04, 5.54, 0.73], [6.13, 1.12, 3.37]], "Se": [[10.62, 4.35, 8.2], [5.0, 3.59, 9.0], [3.37, 8.91, 7.52], [11.91, 11.75, 11.9], [8.18, 1.44, 7.19], [7.8, 6.8, 9.73], [10.58, 0.81, 1.59], [5.35, 7.62, 14.17], [2.61, 5.64, 7.51], [5.57, 10.29, 3.62], [2.96, 3.33, 7.84], [8.12, 6.28, 13.16], [6.31, 4.48, 7.22], [9.3, 11.78, 0.6], [12.35, 13.16, 4.64], [2.21, 4.13, 4.14], [8.8, 4.21, 12.23], [1.55, 14.1, 13.86], [5.3, 8.15, 6.4], [5.79, 3.93, 0.39], [6.9, 9.36, 0.08], [6.07, 12.62, 11.09], [3.43, 0.48, 12.73], [11.86, 9.02, 14.36], [7.06, 6.59, 2.68], [9.22, 7.47, 11.43], [1.79, 7.35, 13.38], [9.39, 9.64, 2.99], [12.73, 9.71, 3.3], [3.47, 1.08, 2.05], [1.2, 1.23, 1.16], [12.89, 11.92, 6.57], [3.18, 10.9, 14.2], [8.04, 11.01, 6.72], [4.45, 10.0, 10.79], [9.46, 12.89, 9.41], [7.86, 4.39, 10.07], [6.26, 12.5, 7.23], [12.61, 7.05, 9.16], [2.9, 8.17, 2.65], [14.05, 3.31, 9.66], [2.57, 10.88, 11.92], [7.99, 6.56, 4.85], [7.96, 2.92, 3.7], [1.79, 10.98, 5.07], [11.68, 6.56, 3.26], [0.71, 7.34, 2.6], [11.59, 9.01, 9.95], [7.66, 13.46, 3.63], [2.74, 2.08, 11.17], [0.19, 7.92, 8.31], [13.41, 3.34, 2.51], [13.18, 6.3, 12.1], [13.08, 12.78, 0.81], [10.33, 1.39, 10.62], [4.88, 1.59, 5.6], [5.98, 0.39, 10.15], [14.33, 8.12, 5.99], [3.66, 8.07, 9.72], [11.98, 1.24, 7.04], [1.36, 0.07, 8.66], [1.23, 0.48, 5.21], [12.99, 2.17, 13.2], [8.57, 13.66, 13.78], [6.35, 13.02, 13.34], [13.76, 4.53, 5.9], [8.66, 10.7, 8.93], [2.91, 4.12, 12.35], [3.11, 13.09, 8.16], [14.27, 13.1, 9.92], [1.46, 11.76, 2.88], [10.09, 4.28, 0.78], [6.13, 12.18, 2.34], [6.95, 1.81, 0.16], [10.57, 8.71, 6.46], [0.37, 10.97, 9.46], [5.2, 4.48, 12.6], [4.32, 5.1, 3.93], [12.97, 5.87, 14.4]]}}, "density": {"method": "The volume that VASP's r²SCAN+rVV10 gave after the learned potential's quench.", "known_error": "It was about 4% under the measured density in 32 chalcogenide glasses and films.", "g_per_cm3": 4.38}, "thermal_conductivity": {"method": "Calculated by the harmonic theory of Allen and Feldman, in r²SCAN+rVV10 without spin, by our plane-wave PAW DFT code. That relaxed the cell's atoms again at its volume, to 0.003 eV/Å, and found its force constants by perturbation theory, at 300 eV and Γ. They were interpolated to 4×4×4 wavevectors. The long-ranged forces of the Born charges are left out in this cell, where the filled and empty levels at that k-point, which may be a defect's, lie within 0.5 eV, and the levels there are smeared by 0.05 eV. A mode's diffusivity sums its couplings to the others by the heat flux, and we gave that sum's delta function a Gaussian's standard deviation of 0.37 meV, which is four spacings of the lower half of the modes. The modes have Bose–Einstein statistics, and the structure is frozen at every temperature. Anharmonicity, the long free paths of sound waves, any electrons' heat and a film's interfaces are left out.", "known_error": "It usually reads low, and it failed its check on changes. For about 35 chalcogenide glasses and films at room temperature, it gave a median of about 0.75 of the measured value, and 0.6 to 1.15 for eight in ten. Most bulk selenides read about 0.7, as did Ge₂Sb₂Te₅, the best-measured film, while one laboratory's films and two Te-rich glasses mostly read high. It followed the changes among bulk Ge–Ga–Se glasses, but among like tellurides it did worse than assuming none. Other temperatures are unchecked, and many such glasses soften or crystallise below 600 K.", "cautions": ["Some of these results are doubtful; see the notes after them."], "at_300_k_w_per_m_k": 0.131, "along_x_y_and_z_at_300_k_w_per_m_k": [0.125, 0.136, 0.131], "by_temperature_w_per_m_k": {"100 K": 0.122, "150 K": 0.127, "200 K": 0.129, "250 K": 0.13, "300 K": 0.131, "400 K": 0.131, "500 K": 0.132, "600 K": 0.132}, "notes_on_the_results": {"cautions": ["In this cell, some interpolated modes away from Γ are imaginary, and are left out."]}}, "run_times": ["r²SCAN+rVV10 relaxation, perturbation theory and Allen–Feldman sums in our DFT code (98 atoms): 968 s on 16 vCPUs (AMD EPYC)."]}